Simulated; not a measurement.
{"formula": "Cd2Si2AsP3", "space_group": "C2", "property": "self-trapping of a carrier as a small polaron", "of": {"carrier": "electron"}, "method": {"name": "r²SCAN supercell at one k-point, searched from several distortions in PBEsol, with the carrier's self-interaction avoided by taking its energy from an orbital of the distorted, neutral cell and its forces from a run with a twentieth of it", "program": "VASP 6.6.1, with our DFT code for the permittivities", "known_error": "In 34 cases in oxides and halides, of which only three were free holes, it agreed with measurement on whether a carrier traps itself."}, "notes": ["A starting distortion around a single atom was calculated for Si and Cd, and for no other element.", "Only a few of the crystal's bonds and sites were distorted, so a trap elsewhere isn't ruled out.", "The remaining notes are on the crystal's structure and ground state.", "The gap in r²SCAN is typically 20 to 30% too narrow, by our tests."], "structure": {"cell": {"a": 12.007, "b": 5.73, "c": 5.77, "beta": 118.15}, "sites": [["Cd", "4c", 0.1289, 0, 0.8713], ["Si", "4c", 0.1271, 0.4871, 0.3822], ["As", "2a", 0, 0.7016, 0], ["P", "2b", 0, 0.2861, 0.5], ["P", "4c", 0.2497, 0.2394, 0.2969]], "relaxed_in": "r²SCAN", "starting_structure": "a calculated one from the Open Quantum Materials Database"}, "values": {"trapping_energy_eV": 0.0}, "ground_state": {"method": "r²SCAN", "program": "our DFT code", "energy_above_hull_meV_per_atom": 3, "magnetic_order": "none"}, "notes_on_the_results": {"notes": ["The supercell has 48 atoms, and its images lie 10.5 Å apart. In that cell, at one mean-value k-point, away from Γ, VASP relaxed three starting distortions with PBEsol, in which none bound the electron, and then the likeliest of them with r²SCAN. In r²SCAN, at that k-point, the undistorted cell's lowest empty orbital is 44% on Cd, 28% on Si, 17% on P and 11% on As, counting only what lies within spheres about the atoms, which would miss much of it if it is s-like.", "No self-trapped electron was found. From the likeliest starting structure it spread too far to count as localised in both functionals, even when the forces that it exerts on the atoms were artificially increased. So the trapping energy is given as 0. A large polaron, wider than the cell, isn't ruled out."]}, "run_times": {"this_property": ["Our DFT code, r²SCAN single point (8 atoms, 60 k-points): 8 s on 4 vCPUs (AMD EPYC).", "Our DFT code, r²SCAN DFPT Γ-point phonons, permittivity and Born charges with their ground state (8 atoms, 96 k-points, further k-points of its own for the field's response): 45 s on 16 vCPUs (AMD EPYC)."]}}